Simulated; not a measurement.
{"formula": "Pr5Fe2O12", "space_group": "C2/m", "property": "magnetic ground state among collinear orders", "method": {"name": "r²SCAN+U (U = 2.5 eV on Fe)", "program": "our DFT code", "known_error": "On oxides and halides with a U in our tests, it told rightly whether a magnet has a net moment or is an antiferromagnet in 158 of 184, missed measured ordered moments by 0.3 μB on average, and gave an order to 10 of 11 that really have none. Its competing phases and elements may have used any of our builds. Put on one zero, their energies agreed within 0.13 meV per atom in nine of ten, but about one magnetic run in fifty ended in another state."}, "notes": ["The moments are spins alone, and a site's is that within a sphere whose radius is about 0.4 of its atom's shortest bond.", "The polarisation is averaged over about 0.1 eV.", "Pr is calculated as trivalent, with its 4f electrons held in the core, so their moment and levels are left out. Its PAW file is pslibrary's, regenerated with an added f projector that was set by agreement with VASP."], "caution": "Some of these results are doubtful; see the notes after them.", "values": {"magnetic_order_without_4f_moments": "ferromagnetic", "kind_of_order_is_decided_in_this_method": false, "net_moment_without_4f_moments_μB_per_formula_unit": 7.0, "magnetisation_without_4f_moments_T": 0.3, "site_moments_without_4f_moments_μB": {"Fe": 3.12}, "spin_polarisation_at_fermi_level_percent_without_4f_moments": 100, "whole_band_gap_of_the_insulating_spin_eV": 1.91, "list_of_orders": [{"order": "parallel spins", "energy_meV_per_magnetic_atom": 0}, {"order": "spins opposed in none of the Fe–Fe pairs at 2.89 Å, all at 6.33 Å and none at 7.61 Å", "energy_meV_per_magnetic_atom": 0.3}, {"order": "spins opposed in none of the Fe–Fe pairs at 2.89 Å, none at 6.33 Å and all at 7.61 Å", "energy_meV_per_magnetic_atom": 10.1}, {"order": "spins opposed in none of the Fe–Fe pairs at 2.89 Å, all at 6.33 Å and all at 7.61 Å", "energy_meV_per_magnetic_atom": 10.4}, {"order": "spins opposed in all of the Fe–Fe pairs at 2.89 Å, half at 6.33 Å and all at 7.61 Å", "energy_meV_per_magnetic_atom": 41}]}, "structure": {"cell": {"a": 12.655, "b": 5.995, "c": 7.611, "beta": 107.2}, "sites": [["Pr", "2a", 0, 0, 0], ["Pr", "4i", 0.3055, 0, 0.6631], ["Pr", "4i", 0.3095, 0, 0.1439], ["Fe", "4h", 0, 0.2413, 0.5], ["O", "4i", 0.0016, 0, 0.6712], ["O", "4i", 0.4988, 0, 0.6678], ["O", "8j", 0.1517, 0.2565, 0.5733], ["O", "8j", 0.1553, 0.2502, 0.0813]], "relaxed_in": "r²SCAN+U (U = 2.5 eV on Fe)", "starting_structure": "a guess, made by putting other elements into another crystal's structure, and relaxing or resizing it with learned potentials"}, "ground_state": {"method": "r²SCAN+U", "program": "our DFT code", "energy_above_hull_meV_per_atom": 77}, "notes_on_the_results": {"notes": ["By their coarse meshes of k-points, the list's energies can be several meV off.", "The magnetic order is undecided, since the lowest states are too close to rank with confidence. One of them has opposed spins and no net moment, and the values are for another.", "This is the lowest state found from 13 collinear starts. The list's distances and energies, per Fe, are from rougher runs with fewer k-points, on the structure relaxed from parallel spins. With the full k-points, and relaxed only where that promised a gain, the best other state lies 0.3 meV per Fe higher. The list leaves out further states, from +45 up.", "The electrons with a U may settle in several states, and this is the lowest that a search found in this cell.", "It is a half-metal, with its gap in the minority spin.", "The crystal comes out as a metal with its U, which suits insulators: a U favours moments, and an order of charges or orbitals that would open a gap can be missed."]}}